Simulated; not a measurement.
{"formula": "BaMn3O6", "space_group": "C2/m", "property": "magnetic ground state among collinear orders", "method": {"name": "r²SCAN", "program": "dft", "known_error": "On oxides and halides that come out as metals without a U in our tests, it told rightly whether a magnet has a net moment or is an antiferromagnet in 25 of 44, and gave moments to 32 of 38 that have no magnetic order. Its competing phases and elements may have used any of our builds. Put on one zero, their energies agreed within 0.13 meV per atom in nine of ten, but about one magnetic run in fifty ended in another state."}, "notes": ["The moments are spins alone, and a site's is that within a sphere whose radius is about 0.4 of its atom's shortest bond.", "A label such as Mn1 counts that element's sites, in the structure's order.", "The polarisation is averaged over about 0.1 eV.", "Moments that are too large can reverse the polarisation's sign, as they do in iron.", "In our tests r²SCAN made most magnetic metals' net moments too large, a few by over half. A weak moment can be several times too large, and even a large one may not be real.", "Without a U, r²SCAN can turn an insulating oxide or halide with moments into a metal."], "caution": "Some of these results are doubtful; see the notes after them.", "values": {"magnetic_order": "ferrimagnetic", "kind_of_order_is_decided_in_this_method": false, "net_moment_μB_per_formula_unit": 3.88, "magnetisation_T": 0.39, "site_moments_μB": {"Mn1": 3.17, "Mn2": -2.9, "Mn3": 3.05, "O6": 0.03}, "spin_polarisation_at_fermi_level_percent": 34, "list_of_orders": [{"order": "the ground state's order (spins opposed in all of the Mn2–Mn3 pairs at 2.83 Å, all of the Mn1–Mn2 pairs at 2.95 Å, none of the Mn2–Mn2 pairs at 3.03 Å, none of the Mn1–Mn1 pairs at 3.84 Å, none at 3.97 Å and none of the Mn2–Mn2 pairs at 3.97 Å)", "energy_meV_per_magnetic_atom": -18.0}, {"order": "spins opposed in all of the Mn2–Mn3 pairs at 2.83 Å, all of the Mn1–Mn2 pairs at 2.95 Å, all of the Mn2–Mn2 pairs at 3.03 Å, none of the Mn1–Mn1 pairs at 3.84 Å, none at 3.97 Å and none of the Mn2–Mn2 pairs at 3.97 Å", "energy_meV_per_magnetic_atom": -16.2}, {"order": "spins opposed in half of the Mn2–Mn3 pairs at 2.83 Å, half of the Mn1–Mn2 pairs at 2.95 Å, all of the Mn2–Mn2 pairs at 3.03 Å, none of the Mn1–Mn1 pairs at 3.84 Å, none at 3.97 Å and none of the Mn2–Mn2 pairs at 3.97 Å", "energy_meV_per_magnetic_atom": -3.5}, {"order": "parallel spins", "energy_meV_per_magnetic_atom": 0}, {"order": "spins opposed in all of the Mn2–Mn3 pairs at 2.83 Å, none of the Mn1–Mn2 pairs at 2.95 Å, half of the Mn2–Mn2 pairs at 3.03 Å, all of the Mn1–Mn1 pairs at 3.84 Å, all at 3.97 Å and all of the Mn2–Mn2 pairs at 3.97 Å", "energy_meV_per_magnetic_atom": 174}]}, "structure": {"cell": {"a": 20.632, "b": 3.985, "c": 5.638, "beta": 97.65}, "sites": [["Ba", "4i", 0.4311, 0, 0.2168], ["Mn", "4i", 0.0636, 0, 0.2807], ["Mn", "4i", 0.2068, 0, 0.3501], ["Mn", "4i", 0.2066, 0, 0.8487], ["O", "2a", 0, 0, 0], ["O", "2c", 0, 0, 0.5], ["O", "4i", 0.1445, 0, 0.5623], ["O", "4i", 0.1457, 0, 0.0715], ["O", "4i", 0.2725, 0, 0.6334], ["O", "4i", 0.2747, 0, 0.1372], ["O", "4i", 0.4349, 0, 0.7197]], "relaxed_in": "r²SCAN", "starting_structure": "a calculated one from the Materials Project"}, "ground_state": {"method": "r²SCAN", "program": "dft", "energy_above_hull_meV_per_atom": 49}, "notes_on_the_results": {"notes": ["By their coarse meshes of k-points, the list's energies can be several meV off.", "In r²SCAN+U the crystal comes out ferromagnetic instead.", "The magnetic order is undecided, since the lowest states are too close to rank with confidence. One of them has opposed spins and no net moment, and the values are for another. Spins are opposed in all of the Mn2–Mn3 pairs at 2.81 Å and in all at 2.83 Å. The pairs that O bridges at over 140° are Mn–O–Mn at 3.83 to 4.07 Å (156 to 180°), all parallel.", "This is the lowest state found from 46 collinear starts. The list's distances and energies, per Mn, are from rougher runs with fewer k-points, on the structure relaxed from parallel spins. With the two compared states relaxed and with the full k-points, this state lies 21 meV per Mn below parallel spins. The list leaves out further states, from +2.9 up."]}}